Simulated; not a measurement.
{"property": "core-level binding energies and their shifts (XPS)", "surface": "bare Ir(111)", "species": "iPrOH (isopropanol), adsorbed whole. Its O is bonded to 1 Ir of the surface.", "structure_from": "r²SCAN+rVV10 in our DFT code relaxed it, after a search with a learned potential. It's the lowest structure found in which the adsorbate stays whole, and its reactions, which may lead lower, weren't searched for. In that functional it lies at -1.03 eV from the clean slab and the free adsorbate.", "series": ["Core levels after adsorption of water and the alcohols, ROH, on bare Ir(111), changing the group R", "Core levels after adsorption of iPrOH on the close-packed faces of bare metals, changing the metal"], "slab": "The slab was cut from the bulk crystal, with 4 atomic layers. The lowest 2 are held at the bulk's places. Here its cell has 64 Ir, 3 C, O and 8 H in all, on 1.02 nm², which makes 0.98 of the added species per nm².", "definition": "A binding energy is the energy that takes one electron out of that atom's core shell, with the other electrons relaxed and the nuclei held, as in the main line of an X-ray photoelectron spectrum (XPS). It counts from the Fermi level. For a shift from a gas, the clean face's work function is added. A shift is this line less the other, so that a positive one is a higher binding energy. Its initial-state part is the change in the depth of the shell's Kohn–Sham level without a hole, and its final-state part is the rest, which is negative where the hole is better screened. Satellites, multiplets and vibrations are left out.", "method": "Plane-wave PAW DFT in VASP 6.6.1, in r²SCAN, RPBE and PBEsol, all on that one structure, with a cutoff of 450 eV, real-space projectors, Gaussian smearing of 0.15 eV, a shifted 3×3 mesh, and the Coulomb kernel cut off across the vacuum. The PAW files are Ir, C, O and H. Each energy is the difference of two self-consistent total energies, with and without the hole (ΔSCF). The hole is spherical and has no spin, and the rest of the core is frozen. The runs have no spin. The electron goes to the Fermi level. Our own classical correction, for a charge and its mirror image with the calculated dipole, takes out the repulsion of the hole's periodic images. Charges are Bader's, from critic2, and count the hole's own. They're only a rough guide to a shift, since a hole makes its atom's basin swell, and the border between two atoms of one element moves easily. So a species' gain of Bader electrons overstates what the hole draws from the slab, most of all where its atom is bonded to the surface. A bond here is a distance within about 0.4 Å of the sum of two covalent radii.", "scale": "The calculation gives only differences, so each functional is made to match one measured line of each element, which no shift depends on: O 1s at 539.9 eV in H2O gas (as given by Ozaki et al., 2016); C 1s at 290.84 eV in CH4 gas (as given by Wang and Chong, 2025); Ir 4f7/2 at 60.8 eV from the Fermi level in iridium (as given by the X-Ray Data Booklet).", "known_errors": "Our lab check was on faces of metals, clean and with atoms or small molecules. r²SCAN missed 19 measured shifts of the substrate's own top atoms by 0.07 eV on average, or 20% of their mean size (RPBE by 0.06 eV and PBEsol by 0.06 eV), and by 0.1 at most, and had the right sign in 15 of the 15 of 0.2 eV or more. It missed 34 binding energies by 0.20 eV on average, or 0.05% (RPBE by 0.26 eV and PBEsol by 0.27 eV), and by 0.7 at most. In a change of those from one species or surface to another it missed by 0.29 eV, or 23% of the changes' mean size. That met our own marks. On the molecules by which we chose the PAW files, r²SCAN's shifts differed on average from those of all-electron PySCF, whose whole core relaxes, by 0.03 eV for O (2%; 8 molecules; 0.05 eV in the final-state part alone) and 0.05 eV for C (1%; 10 molecules; 0.03 eV in the final-state part alone). No all-electron calculation has tested the frozen core of Ir. In tests on Al, Cu or Ru, a line moved by 0.02 eV on average and 0.07 at most with the holes twice as far apart, at the same coverage (6 holes, in PBEsol); by 0.01 eV on average and 0.02 at most with a finer k-mesh (6 holes, in PBEsol); by 0.04 eV on average and 0.14 at most with a cutoff of 600 eV and exact projectors (6 holes, in r²SCAN). At the top of a tall species the holes' distance moved one by 0.11 eV. No thicker slab of a metal was tested. No shift of a surface species from a free molecule was checked against measurements, and such a one also has the error of the face's vacuum level. The lines are for this coverage, and include the field of the species in the other cells. In three PBEsol tests outside metals, a quarter of the coverage moved a line by 0.14 to 0.37 eV, or 14 to 27% of the species' change to the vacuum level. A line also depends on its structure: bonds 0.02 Å shorter moved one molecule's Hf 4f by 0.22 eV.", "substrate": {"about": "Its own lines are of a hole in a supercell of 64 atoms of the bulk crystal, at the slab's calculated lattice. The scales' crystals have lattices of their own, so even a pure metal's line can differ a little from the one that sets its scale.", "binding_energy_eV": {"Ir 4f7/2": {"r²SCAN": 60.81, "RPBE": 60.81, "PBEsol": 60.81}}, "clean_face's_work_function_eV": {"r²SCAN": 5.56, "RPBE": 5.35, "PBEsol": 5.64}, "work_function_with_the_species_in_r²SCAN_eV": 4.5}, "lines": [{"line": "O 1s", "atom": "O1", "which_is": "O in iPrOH, bonded to H and C, and to Ir of the surface", "atoms_like_it_with_itself": 1, "bond_lengths_ang": {"H": [0.97], "C": [1.47], "surface Ir": [2.23]}, "height_over_the_clean_face's_outermost_heavy_atom_ang": 2.3, "binding_energy_eV": {"r²SCAN": 532.54, "RPBE": 532.55, "PBEsol": 532.55}, "shifts": [{"from": "free iPrOH's O bonded to H and C", "eV": {"r²SCAN": -0.39, "RPBE": -0.55, "PBEsol": -0.37}, "initial-state_part_in_r²SCAN_eV": 2.89, "final-state_part_in_r²SCAN_eV": -3.28}], "in_r²SCAN": {"bader_charge_without_and_with_the_hole_e": [-1.15, -0.82], "species'_gain_of_bader_electrons_with_the_hole": 0.4, "correction_for_the_hole's_images_already_included_eV": -0.05}}, {"line": "C 1s", "atom": "C2", "which_is": "C in iPrOH, bonded to H, O and 2 C", "atoms_like_it_with_itself": 1, "bond_lengths_ang": {"H": [1.1], "O": [1.47], "C": [1.51, 1.51]}, "height_over_the_clean_face's_outermost_heavy_atom_ang": 3.1, "binding_energy_eV": {"r²SCAN": 285.99, "RPBE": 285.97, "PBEsol": 285.93}, "shifts": [{"from": "free iPrOH's C bonded to H, O and 2 C", "eV": {"r²SCAN": -0.7, "RPBE": -0.85, "PBEsol": -0.74}, "initial-state_part_in_r²SCAN_eV": 1.69, "final-state_part_in_r²SCAN_eV": -2.39}], "in_r²SCAN": {"bader_charge_without_and_with_the_hole_e": [0.42, -0.63], "species'_gain_of_bader_electrons_with_the_hole": 0.38, "correction_for_the_hole's_images_already_included_eV": -0.1}}, {"line": "C 1s", "atom": "C3", "which_is": "C in iPrOH, bonded to 3 H and C", "atoms_like_it_with_itself": 2, "bond_lengths_ang": {"H": [1.09, 1.09, 1.1], "C": [1.51]}, "height_over_the_clean_face's_outermost_heavy_atom_ang": 3.5, "binding_energy_eV": {"r²SCAN": 284.36, "RPBE": 284.42, "PBEsol": 284.27}, "shifts": [{"from": "free iPrOH's C bonded to 3 H and C", "eV": {"r²SCAN": -0.63, "RPBE": -0.75, "PBEsol": -0.67}, "initial-state_part_in_r²SCAN_eV": 1.39, "final-state_part_in_r²SCAN_eV": -2.02}], "in_r²SCAN": {"bader_charge_without_and_with_the_hole_e": [0.04, -1.1], "species'_gain_of_bader_electrons_with_the_hole": 0.29, "range_of_the_like_atoms'_initial-state_shifts_from_this_one_eV": [0.0, 0.3], "correction_for_the_hole's_images_already_included_eV": -0.18}}, {"line": "Ir 4f7/2", "atom": "Ir4", "which_is": "surface Ir bonded to 9 Ir, and to O of the species", "atoms_like_it_with_itself": 1, "bond_lengths_ang": {"Ir": "2.69 to 2.74", "species O": [2.23]}, "height_over_the_clean_face's_outermost_heavy_atom_ang": 0.0, "binding_energy_eV": {"r²SCAN": 60.65, "RPBE": 60.63, "PBEsol": 60.65}, "shifts": [{"from": "the substrate's own line", "eV": {"r²SCAN": -0.16, "RPBE": -0.18, "PBEsol": -0.16}, "initial-state_part_in_r²SCAN_eV": -0.18, "final-state_part_in_r²SCAN_eV": 0.02}], "in_r²SCAN": {"bader_charge_without_and_with_the_hole_e": [0.12, -0.04], "correction_for_the_hole's_images_already_included_eV": 0.0}}], "agreement_of_the_functionals": {"shifts_whose_sign_they_agree_on": 4, "shifts_whose_sign_they_disagree_on": 0, "their_mean_span": "0.12 eV, or 25% of the shifts' mean size"}, "clean_face's_top_atoms'_binding_energies_in_r²SCAN_eV": ["Ir bonded to 9 Ir, 0.0 Å deep: 60.34", "Ir bonded to 12 Ir, 2.2 Å deep: 60.96"], "structure": {"about": "In Å, with z along the outward normal. The atoms with lines are numbered, and the rest of the species and the slab's nearest atoms follow.", "cell_ang": [[10.844, 0.0, 0.0], [-5.422, 9.391, 0.0], [0.0, 0.0, 22.0]], "atoms": ["O1 0.00 0.00 0.00", "C2 -1.20 0.27 0.80", "C3 -1.14 1.72 1.21", "Ir4 -0.02 0.15 -2.22", "C -1.24 -0.70 1.95", "H -0.27 1.91 1.84", "H -1.06 2.37 0.32", "H -2.05 2.00 1.74", "H -2.07 0.11 0.14", "H -1.29 -1.73 1.58", "H -0.36 -0.59 2.59", "H -2.13 -0.52 2.55", "H 0.20 -0.95 0.07", "Ir -2.76 0.14 -2.28", "Ir -1.39 2.51 -2.28", "Ir 1.32 0.92 -4.43", "Ir -1.37 0.92 -4.43", "Ir -0.02 -1.42 -4.43", "Ir 1.34 2.50 -2.28", "Ir 2.70 0.14 -2.28", "Ir -1.39 -2.22 -2.28", "Ir 1.34 -2.22 -2.28"]}, "run_times": ["the ground state of a slab in VASP, in PBEsol and then RPBE and then r²SCAN (76 atoms): 1,520 s on 16 vCPUs (Intel Xeon).", "a core hole of a slab in VASP, in PBEsol and then RPBE and then r²SCAN, 4 runs (76 atoms): 1,460 to 2,749 s each on 16 vCPUs (AMD EPYC, Intel Xeon)."]}